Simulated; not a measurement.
{"formula": "TlV4O8", "space_group": "Cm", "property": "refractive index and optical absorption", "method": {"name": "r²SCAN+U by independent particles, moved to HSE06's gap, without excitons, local fields, phonons or spin–orbit coupling", "program": "dft", "known_error": "We have no test on magnets, and in our tests on 54 other crystals with direct gaps over 1.2 eV, it missed the refractive index measured below the gap by 3% on average."}, "notes": ["HSE06 can hold up moments and open a false gap in a compound that is really a metal, as many with one d electron or a mixed valence are.", "The onsets share the error of HSE06's gap. In our tests on seven magnetic oxides of Ti or V, HSE06's gap was 0.9 to 2.2 eV wider than the measured one.", "Coordinates of k are in the reciprocal axes of the conventional cell.", "The remaining notes are on the crystal's structure and ground state.", "In our tests on oxides, the gap in r²SCAN with a U missed measured ones by 0.5 eV on average, and was about as often too wide as too narrow.", "r²SCAN+U can choose the wrong magnetic order, or give one to a crystal that really has none."], "caution": "Some of these results are doubtful; see the notes after them.", "structure": {"cell": {"a": 13.935, "b": 3.034, "c": 9.821, "beta": 134.46}, "sites": [["Tl", "2a", 0, 0, 0], ["V", "2a", 0.1547, 0, 0.8076], ["V", "2a", 0.3392, 0, 0.4928], ["V", "2a", 0.6542, 0, 0.492], ["V", "2a", 0.8389, 0, 0.1724], ["O", "2a", 0.0313, 0, 0.3555], ["O", "2a", 0.2905, 0, 0.6263], ["O", "2a", 0.3333, 0, 0.2958], ["O", "2a", 0.3437, 0, 0.0452], ["O", "2a", 0.659, 0, 0.6839], ["O", "2a", 0.6608, 0, 0.9553], ["O", "2a", 0.7005, 0, 0.3522], ["O", "2a", 0.9584, 0, 0.6258]], "relaxed_in": "r²SCAN+U (U = 1 eV on V)", "starting_structure": "a calculated one from the Alexandria database"}, "values": {"refractive_index_at_long_wavelengths": 2.77, "electronic_permittivity": 7.69, "refractive_index_at_589_nm": 2.37, "refractive_index_at_589_nm_by_polarisation": {"at 21° from c": 2.44, "along b": 2.41, "at 24° from a": 2.68}, "birefringence_at_long_wavelengths": 0.293, "birefringence_at_589_nm": 0.267, "abbe_number": null, "onset_of_direct_absorption_at_1_per_μm_eV": 1.46, "onset_above_band_gap_eV": 0.04, "onset_of_direct_absorption_at_10_per_μm_eV": 1.54, "direct_absorption_at_589_nm_per_μm": 25, "efficiency_of_an_ideal_solar_cell_0.5_μm_thick_by_direct_absorption_percent": 31.6}, "ground_state": {"method": "r²SCAN+U", "program": "dft", "energy_above_hull_meV_per_atom": 2, "magnetic_order": "ferromagnetic"}, "notes_on_the_results": {"notes": ["Every transition is moved up by 0.91 eV, which makes the least direct gap 1.45 eV, as in HSE06. The band gap in HSE06 is 1.43 eV, and without phonons nothing is absorbed between the two.", "The transition across r²SCAN+U's least direct gap, at a point near k = (0, 0.39, 0.5), is forbidden or nearly so: its Kane energy 2|p|²/m is under 0.01 eV. No transition at that point up to 3.0 eV higher has a mean Kane energy of 1 eV. But absorption is strong just above that gap, so the transition across the least direct gap doesn't describe the edge.", "The polarisations' onsets lie close together: their spread, from where one reaches 1 per μm to where all do, is 0.01 eV.", "Up to 8 eV, the mean ε₂, smoothed by 0.1 eV, has peaks of 5.5 at 2.0 eV and 7.2 at 5.2 eV.", "Light of 589 nm lies above the direct gap, so the index there is the real part of a complex one, which we haven't tested and which can change fast with the wavelength. The mean index doesn't rise from 656 nm to 486, where it is 2.98 and 2.28, so it has no Abbe number.", "Sunlight (AM1.5G) offers 31.8 mA/cm² above the band gap of 1.43 eV, of which a film 500 nm thick on a mirror, with no reflection at its front, absorbs 30.4. With only the radiative loss of a perfect absorber with that gap, a film's efficiency would be 31.6%. That is as uncertain as the absorption near the edge.", "The shift exceeds the gap that it corrects, so the strength of the absorption near the edge is uncertain. Where that absorption is strong, the index is uncertain too, even at long wavelengths. In a magnet one shift for all transitions is crude, and those within an ion's own shell, which colour many such crystals, are missing. If p, d or f levels of Tl form a band edge, spin–orbit coupling mixes them, which can brighten a weak or forbidden transition, though not one that parity forbids."]}, "run_times": {"this_property": ["HSE06 single point with band energies (13 atoms, 60 k-points, bands at 6 k-points, spin-polarised): 51 s on 16 vCPUs (AMD EPYC 9R45).", "r²SCAN+U single point with independent-particle optics (13 atoms, 320 k-points, 114 bands, k·p interpolation between the k-points, spin-polarised): 93 s on 16 vCPUs (Intel Xeon).", "r²SCAN+U single point with independent-particle optics (13 atoms, 320 k-points, 1 k-point for the optics, 37 empty bands, spin-polarised): 91 s on 16 vCPUs (Intel Xeon).", "Together these used 63 vCPU-minutes."]}}